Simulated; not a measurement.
{"formula": "Li3Ce2NpSe6", "space_group": "C2/m", "property": "band gap", "method": {"name": "HSE06, without phonons or spin–orbit coupling", "program": "dft", "known_error": "We have no test on such magnets, and in our tests on four magnetic dioxides of actinides HSE06 missed the measured gap by 0.3 eV on average."}, "notes": ["Whether the gap is direct is judged in the zone of the magnetic cell, which is twice as large as the crystal's primitive cell and folds its bands.", "Spin–orbit coupling, which is left out, splits a partly filled f shell, and may change this gap markedly.", "The remaining notes are on the crystal's structure and ground state.", "r²SCAN leaves the 4f electron of trivalent Ce at the Fermi level, which can make an insulator a metal. A partly filled 4f shell has several states in r²SCAN, and a calculation can end in one that is up to 0.1 eV per atom above the lowest.", "A partly filled 5f shell has several states in r²SCAN, and a calculation can end in one that is up to 0.1 eV per atom above the lowest, with another gap and another ranking of the magnetic orders.", "The ground state's moments on neptunium are the spins alone, without the orbital moments that spin–orbit coupling brings. The real moments on neptunium, and their order, may be quite different, or they may vanish.", "r²SCAN puts the filled 5f levels of neptunium too high and the empty ones too low, so the real gap may be much wider than r²SCAN's.", "r²SCAN can choose the wrong magnetic order, or give one to a crystal that really has none."], "structure": {"cell": {"a": 7.33, "b": 12.7, "c": 6.943, "beta": 110.59}, "sites": [["Li", "2a", 0, 0, 0], ["Li", "4g", 0, 0.3359, 0], ["Ce", "4h", 0, 0.1668, 0.5], ["Np", "2d", 0, 0.5, 0.5], ["Se", "4i", 0.2554, 0, 0.7566], ["Se", "8j", 0.2493, 0.165, 0.2426]], "relaxed_in": "r²SCAN", "starting_structure": "a calculated one from the Alexandria database"}, "values": {"band_gap_eV": 2.04, "gap_type": "indirect, but nearly direct", "least_direct_gap_eV": 2.06, "band_gap_with_spin_orbit_eV": null}, "ground_state": {"method": "r²SCAN", "program": "dft", "energy_above_hull_meV_per_atom": 1, "band_gap_eV": 0.83, "band_gap_with_spin_orbit_eV": 0.77, "magnetic_order": "antiferromagnetic"}, "notes_on_the_results": {"notes": ["HSE06 with spin–orbit coupling isn't set up here for magnets. The change that the coupling makes in r²SCAN would leave a gap of 1.98 eV, but what it does to this partly filled shell there needn't hold in HSE06."]}, "run_times": {"this_property": ["HSE06 single point with band energies, 2 runs (24 atoms, 12 k-points, bands at 6 k-points, spin-polarised): 29 to 35 min each on 32 vCPUs (Intel Xeon).", "PBEsol+U single point, 2 runs (24 atoms, 6 k-points, spin-polarised): 53 s to 12 min each on 4 vCPUs (Intel Xeon).", "PBEsol+U search for the lowest filling of the orbitals (24 atoms, 6 k-points, spin-polarised, light settings): 17 min on 4 vCPUs (Intel Xeon).", "Together these used 36 vCPU-hours."]}}